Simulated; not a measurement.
{"formula": "C36H38", "space_group": "P-1", "property": "orbital make-up of the electronic states", "method": {"name": "r²SCAN+rVV10, with Löwdin's projections of the states", "program": "our DFT code", "known_error": "In our tests on 61 crystals, our DFT code and VASP agreed within 0.05 eV on a centre and 1 point on a share nine times in ten, but another choice of orbitals often changes a share by 10 to 60% of itself, and typically moves a centre by 0.1 eV, or by 0.3 for an early metal's d and 0.7 for a metal's p."}, "notes": ["Our DFT code projects the states on free atoms' orbitals, made orthogonal by Löwdin's method, and our own script averages over energy, so counts and shares are approximate.", "A shell's centre is the mean energy of the middle 80% of its filled states, over all its element's atoms, and its marks are the means around their 10% and 90% points. Its count includes its share of the bonds, so a formally empty shell has one too.", "Energies are from the valence-band top, and states are counted down to −12 eV, or −17 for C 2p. A shell may have gaps between its marks, so its centre is a mean and needn't be a level. Weight in a distant band can pull a mark far out, and the centre too.", "The shares of the highest filled and the lowest empty state are means over any states that are degenerate with them. Those within 0.3 eV can differ, since a flatter band nearby can outweigh that state.", "The rest of the states lies in shells that aren't named, such as most elements' outer s, or in no orbital, as between the atoms.", "The remaining notes are on the crystal's structure and ground state.", "In a crystal of molecules, the gap in r²SCAN+rVV10 was typically 35 to 45% narrower than by G₀W₀ in our tests."], "structure": {"cell": {"a": 6.248, "b": 9.406, "c": 11.374, "alpha": 103.04, "beta": 93.41, "gamma": 106.09}, "sites": [["C", "2i", 0.0212, 0.4089, 0.2226], ["C", "2i", 0.041, 0.4683, 0.4434], ["C", "2i", 0.0545, 0.5307, 0.6713], ["C", "2i", 0.1786, 0.9962, 0.6403], ["C", "2i", 0.1981, 0.3439, 0.2256], ["C", "2i", 0.2045, 0.2258, 0.8087], ["C", "2i", 0.2178, 0.4036, 0.4452], ["C", "2i", 0.2336, 0.1706, 0.675], ["C", "2i", 0.2729, 0.2833, 0.1156], ["C", "2i", 0.2949, 0.3428, 0.3397], ["C", "2i", 0.3048, 0.0027, 0.8554], ["C", "2i", 0.3241, 0.2337, 0.0169], ["C", "2i", 0.3359, 0.9487, 0.7218], ["C", "2i", 0.3629, 0.1792, 0.8924], ["C", "2i", 0.3646, 0.8046, 0.2614], ["C", "2i", 0.3919, 0.749, 0.1273], ["C", "2i", 0.4196, 0.979, 0.2948], ["C", "2i", 0.4772, 0.2431, 0.6577], ["H", "2i", 0.0036, 0.9429, 0.6504], ["H", "2i", 0.0322, 0.1757, 0.8244], ["H", "2i", 0.0569, 0.5892, 0.8646], ["H", "2i", 0.1188, 0.2045, 0.6179], ["H", "2i", 0.1313, 0.9526, 0.8701], ["H", "2i", 0.1923, 0.483, 0.6792], ["H", "2i", 0.1981, 0.9557, 0.5444], ["H", "2i", 0.1918, 0.7521, 0.2751], ["H", "2i", 0.2408, 0.3504, 0.8352], ["H", "2i", 0.2999, 0.4006, 0.5306], ["H", "2i", 0.2951, 0.824, 0.6979], ["H", "2i", 0.2779, 0.7817, 0.0688], ["H", "2i", 0.3072, 0.0138, 0.2369], ["H", "2i", 0.3513, 0.6241, 0.1006], ["H", "2i", 0.3924, 0.0199, 0.3892], ["H", "2i", 0.4136, 0.9656, 0.9131], ["H", "2i", 0.4324, 0.2941, 0.3448], ["H", "2i", 0.5023, 0.2075, 0.5622], ["H", "2i", 0.4808, 0.632, 0.3181]], "relaxed_in": "r²SCAN+rVV10", "starting_structure": "a measured one from the Crystallography Open Database"}, "values": {"filled_shells": {"C 2p": {"electrons_per_atom": 3.1, "centre_eV": -5.04, "lower_mark_eV": -11.2, "upper_mark_eV": -1.4}, "H 1s": {"electrons_per_atom": 0.7, "centre_eV": -5.27, "lower_mark_eV": -10.2, "upper_mark_eV": -2.1}}, "shares_within_0.3_eV_of_the_valence_band_top_percent": {"C 2p": 98, "H 1s": 1, "the rest": 1}, "shares_within_0.3_eV_of_the_conduction_band_bottom_percent": {"C 2p": 96, "H 1s": 1, "the rest": 4}, "shares_of_the_highest_filled_state_percent": {"C 2p": 98, "H 1s": 1, "the rest": 1}, "shares_of_the_lowest_empty_state_percent": {"C 2p": 96, "the rest": 4}}, "ground_state": {"method": "r²SCAN+rVV10", "program": "our DFT code", "energy_above_hull_meV_per_atom": 142, "magnetic_order": "none"}, "notes_on_the_results": {"notes": ["The remaining notes are on the crystal's structure and ground state.", "Its volume ends 5% smaller than in the measured structure from which it began. The calculation leaves out thermal and zero-point expansion."]}, "run_times": {"this_property": ["Our DFT code, r²SCAN+rVV10 single point with density of states (74 atoms, 45 k-points, 350-point k-mesh for the density of states): 4.8 min on 16 vCPUs (Intel Xeon)."]}}